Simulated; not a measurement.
{"formula": "RbBaSbSe4", "space_group": "P2_1/m", "property": "relaxed structure and formation energy", "method": {"name": "r²SCAN+rVV10", "program": "dft"}, "notes": ["A learned potential took the relaxation's first steps, and DFT finished it. No distortion of lower symmetry was looked for, except any that an order of spins or orbitals brings, so the crystal may be unstable against one.", "The values with spin–orbit coupling rest on a further run, with no atom moved. All the others leave it out.", "The hull is built from a list of measured and predicted phases of these elements, in the same method. Most of those were relaxed by a learned potential and then loosely by DFT, which in a few left the potential's cell as it was.", "A label such as Se1 counts that element's sites, in the structure's order.", "Our list of phases has no other structure of this formula, so none was compared.", "The gap in r²SCAN+rVV10 is typically 20 to 30% too narrow, by our tests."], "structure": {"cell": {"a": 7.442, "b": 7.286, "c": 9.354, "beta": 107.61}, "sites": [["Rb", "2e", 0.2286, 0.25, 0.4323], ["Ba", "2e", 0.2639, 0.25, 0.9448], ["Sb", "2e", 0.7045, 0.25, 0.7999], ["Se", "2e", 0.8877, 0.25, 0.0715], ["Se", "2e", 0.9057, 0.25, 0.6335], ["Se", "4f", 0.4878, 0.5161, 0.7531]], "relaxed_in": "r²SCAN+rVV10", "before_relaxation": {"source": "a calculated one from the Alexandria database", "space_group": "P2_1/m", "cell": {"a": 7.642, "b": 7.401, "c": 9.727, "beta": 106.59}, "sites": [["Rb", "2e", 0.2444, 0.25, 0.4393], ["Ba", "2e", 0.2611, 0.25, 0.9439], ["Sb", "2e", 0.7097, 0.25, 0.8086], ["Se", "2e", 0.8896, 0.25, 0.069], ["Se", "2e", 0.9088, 0.25, 0.645], ["Se", "4f", 0.4963, 0.5152, 0.7643]]}}, "values": {"formation_energy_eV_per_atom": -1.173, "energy_above_hull_meV_per_atom": 13, "cohesive_energy_eV_per_atom": 3.55, "band_gap_eV": 1.45, "gap_is_direct": true, "least_direct_gap_eV": 1.45, "density_g_per_cm3": 4.54, "volume_Å3_per_atom": 34.53, "magnetic_order": "none", "formation_energy_with_spin_orbit_eV_per_atom": -1.171, "band_gap_with_spin_orbit_eV": 1.43, "least_direct_gap_with_spin_orbit_eV": 1.43, "dimensions_of_bonding": 3, "is_polar": false, "nearest_neighbours_Å": {"Sb–Se": 2.46, "Ba–Se": 3.3, "Rb–Se": 3.47}, "neighbours": {"Rb": "8 Se at 3.47 to 3.78 Å", "Ba": "8 Se at 3.30 to 3.80 Å [1 more Se at 4.43 Å]", "Sb": "4 Se (1 at 2.46, 2 at 2.47 and 1 at 2.49 Å) [SbSe₄ tetrahedron, angles 103 to 113°]", "Se1": "1 Sb at 2.49 Å, 3 Ba (1 at 3.35 and 2 at 3.80 Å) and 1 Rb at 3.56 Å", "Se2": "1 Sb at 2.46 Å, 1 Ba at 3.30 Å and 3 Rb (1 at 3.47 and 2 at 3.78 Å)", "Se3": "1 Sb at 2.47 Å, 2 Ba at 3.34 and 3.40 Å and 2 Rb at 3.55 and 3.60 Å"}, "shortest_distances_of_other_pairs_Å": {"Ba–Sb": 3.91}, "lowest_mixture_of_other_formulas": [{"formula": "Rb3SbSe4", "space_group": "Pnma", "share_of_atoms": 0.381, "formation_energy_eV_per_atom": -1.032, "structure_is_from": "the Materials Project"}, {"formula": "Ba4Sb4Se11", "space_group": "Pnnm", "share_of_atoms": 0.302, "formation_energy_eV_per_atom": -1.224, "structure_is_from": "the Materials Project"}, {"formula": "Ba3Sb2Se7", "space_group": "C2/c", "share_of_atoms": 0.191, "formation_energy_eV_per_atom": -1.381, "structure_is_from": "the Materials Project"}, {"formula": "BaSe3", "space_group": "P-42_1m", "share_of_atoms": 0.127, "formation_energy_eV_per_atom": -1.266, "structure_is_from": "the Materials Project"}], "energy_above_that_mixture_meV_per_atom": 13}, "notes_on_the_results": {"notes": ["Through its 8 Se, Ba shares edges with 4 Ba and 4 Sb, and corners with 2 Ba. Through its 4 Se, Sb shares edges with 4 Ba. That count leaves out Rb.", "The formation energy is relative to bcc Rb, bcc Ba, rhombohedral Sb and trigonal Se.", "No moments survive from a start with parallel spins.", "The band gap is direct, at Γ."], "on_the_method": {"known_error": "On compounds with a large volume per atom in our tests, it missed measured formation enthalpies by 0.06 eV per atom and volumes by 1.7% on average. Its competing phases and elements may have used any of our builds. Put on one zero, their energies agreed within 0.13 meV per atom in nine of ten, but about one magnetic run in fifty ended in another state."}}, "run_times": {"relaxation_and_ground_state": ["The learned potential PET-MAD, first guess at the structure, which DFT may not use (14 atoms): 13 s on 4 vCPUs (AMD EPYC).", "r²SCAN+rVV10 single point, 2 runs (14 atoms): 12 s (90 k-points) and 13 s (24 k-points, spin-polarised) on 16 vCPUs (Intel Xeon).", "r²SCAN+rVV10 single point (14 atoms, 18 k-points): 22 s on 4 vCPUs (Intel Xeon).", "r²SCAN+rVV10 relaxation (14 atoms, 24 k-points, 8 steps): 18 s on 16 vCPUs (Intel Xeon).", "r²SCAN+rVV10 single point with band energies (14 atoms, 24 k-points, bands at 75 k-points): 41 s on 16 vCPUs (Intel Xeon).", "r²SCAN+rVV10 single point with band energies (14 atoms, 24 k-points, bands at 5 k-points): 26 s on 4 vCPUs (Intel Xeon).", "r²SCAN+rVV10+SOC single point with band energies (14 atoms, 18 k-points, bands at 12 k-points): 26 s on 16 vCPUs (Intel Xeon).", "Together these used 33 vCPU-minutes."]}}